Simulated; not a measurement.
{"formula": "C21H12F3NO3", "space_group": "P-1", "property": "Bader charges", "method": {"name": "r²SCAN+rVV10, with Bader's analysis of the density", "program": "our DFT code", "known_error": "In our tests on over 100 crystals, our DFT code's and VASP's mean charges of an element differed by 0.01 e in the median, and by about 0.3 e at most, in perchlorates, where our DFT code's match a calculation with all the electrons."}, "notes": ["Sites are numbered by element in the order of the structure's list, and are given only where an element's atoms differ by 0.05 e or more.", "A Bader charge is not an oxidation state: in a salt it's usually smaller, and in an alloy it also counts how the atoms share the space.", "Our own script averages the atoms' charges, and gives any maximum of the density on a bond between two like atoms of a non-metal or metalloid to those atoms."], "caution": "The crystal's structure or ground state is in some doubt; see the notes after the results.", "structure": {"cell": {"a": 6.176, "b": 11.113, "c": 12.279, "alpha": 109.19, "beta": 100.32, "gamma": 89.47}, "sites": [["C", "2i", 0.0319, 0.4286, 0.271], ["C", "2i", 0.0456, 0.6382, 0.849], ["C", "2i", 0.0678, 0.258, 0.6908], ["C", "2i", 0.0784, 0.378, 0.0707], ["C", "2i", 0.0871, 0.1865, 0.4807], ["C", "2i", 0.0991, 0.1029, 0.273], ["C", "2i", 0.1059, 0.9631, 0.7511], ["C", "2i", 0.1211, 0.8807, 0.5441], ["C", "2i", 0.1392, 0.8085, 0.3363], ["C", "2i", 0.18, 0.2603, 0.6007], ["C", "2i", 0.1937, 0.1762, 0.3858], ["C", "2i", 0.2145, 0.9541, 0.6604], ["C", "2i", 0.2234, 0.5053, 0.3115], ["C", "2i", 0.2307, 0.8737, 0.4502], ["C", "2i", 0.2445, 0.7157, 0.8777], ["C", "2i", 0.2669, 0.4565, 0.1098], ["C", "2i", 0.2767, 0.6471, 0.6718], ["C", "2i", 0.33, 0.7966, 0.0028], ["C", "2i", 0.3435, 0.5209, 0.2304], ["C", "2i", 0.3552, 0.7204, 0.7934], ["C", "2i", 0.3786, 0.3377, 0.63], ["H", "2i", 0.0264, 0.3302, 0.9773], ["H", "2i", 0.1767, 0.0211, 0.8401], ["H", "2i", 0.1847, 0.0959, 0.2016], ["H", "2i", 0.2216, 0.8048, 0.2646], ["H", "2i", 0.2715, 0.5513, 0.4054], ["H", "2i", 0.2952, 0.3658, 0.8034], ["H", "2i", 0.3511, 0.2263, 0.3997], ["H", "2i", 0.3735, 1.0043, 0.6769], ["H", "2i", 0.3603, 0.4696, 0.0474], ["H", "2i", 0.3916, 0.9227, 0.4708], ["H", "2i", 0.4563, 0.3433, 0.5588], ["H", "2i", 0.5067, 0.7775, 0.8129], ["O", "2i", 0.0808, 0.5781, 0.6451], ["O", "2i", 0.1498, 0.3198, 0.8027], ["O", "2i", 0.3706, 0.6415, 0.5916], ["N", "2i", 0.4631, 0.4028, 0.7393], ["F", "2i", 0.1793, 0.8789, 0.0458], ["F", "2i", 0.3775, 0.7261, 0.0739], ["F", "2i", 0.4863, 0.1333, 0.9855]], "relaxed_in": "r²SCAN+rVV10", "starting_structure": "a measured one from the Crystallography Open Database"}, "values": {"mean_charges_e": {"C": 0.26, "H": 0.13, "O": -1.2, "N": -1.34, "F": -0.68}, "charges_of_unlike_sites_e": {"C1": 0.48, "C2": 0.02, "C3": 0.64, "C4": -0.01, "C5": -0.01, "C6": -0.04, "C7": -0.03, "C8": 0.01, "C9": 0.0, "C10": 0.0, "C11": -0.05, "C12": -0.04, "C13": 0.02, "C14": -0.03, "C15": -0.01, "C16": -0.01, "C17": 1.57, "C18": 1.86, "C19": 0.45, "C20": 0.03, "C21": 0.63, "H1": 0.11, "H2": 0.06, "H3": 0.04, "H4": 0.08, "H5": 0.15, "H6": 0.63, "H7": 0.09, "H8": 0.04, "H9": 0.06, "H10": 0.04, "H11": 0.1, "H12": 0.11, "O1": -1.16, "O2": -1.21, "O3": -1.22}, "mean_basin_volumes_Å3": {"C": 9.5, "H": 6.1, "O": 16.2, "N": 13.9, "F": 15.6}}, "ground_state": {"method": "r²SCAN+rVV10", "program": "our DFT code", "energy_above_hull_meV_per_atom": 278, "magnetic_order": "none"}, "notes_on_the_results": {"notes": ["The basins leave out 3% of the cell, where the density is under 0.001 electrons per bohr³.", "The remaining notes are on the crystal's structure and ground state.", "Its volume ends 6% smaller than in the measured structure from which it began. The calculation leaves out thermal and zero-point expansion.", "In our tests on crystals of molecules, so narrow a gap in r²SCAN+rVV10 was typically 25 to 40% narrower than HSE06's, which may itself be too narrow."]}, "run_times": {"this_property": ["Our DFT code, r²SCAN+rVV10 single point with Bader charges (80 atoms, 54 k-points): 67 s on 16 vCPUs (Intel Xeon)."]}}